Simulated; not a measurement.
{"formula": "CuCrSe2", "space_group": "R3m", "property": "Raman spectrum", "method": {"name": "harmonic modes at Γ, from force constants by displacements in r²SCAN", "program": "The DFT code, with our own scripts for the modes and their symmetries", "known_error": "In our tests on 11 magnets with a gap, ten of them with a U, half of 62 measured Raman lines were met within 1.2%, and nine in ten within 3.8%."}, "notes": ["Only a few kinds of bond are examined in naming a mode's motion, so it may also stretch others.", "Scattering by magnons is left out.", "The remaining notes are on the crystal's structure and ground state.", "r²SCAN can choose the wrong magnetic order, or give one to a crystal that really has none."], "caution": "The crystal's structure or ground state is in some doubt; see the notes after the results.", "structure": {"cell": {"a": 3.725, "c": 19.067}, "sites": [["Cu", "3a", 0, 0, 0], ["Cr", "3a", 0, 0, 0.1434], ["Se", "3a", 0, 0, 0.397], ["Se", "3a", 0, 0, 0.8783]], "relaxed_in": "r²SCAN", "starting_structure": "a measured one from the Crystallography Open Database"}, "values": {"lines_allowed_by_symmetry": 6, "strongest_line_cm-1": null, "strongest_line_percent_of_area": null, "strongest_line_efficiency_1e-9_per_cm_per_sr": null, "total_efficiency_1e-9_per_cm_per_sr": null, "lines": [{"frequency_cm-1": 78, "symmetry": "E", "kinetic_energy_and_motion": "Cu 59%, Se 27%"}, {"frequency_cm-1": 164, "symmetry": "E", "kinetic_energy_and_motion": "Se 83%, Cu 17%; stretches Cu–Se"}, {"frequency_cm-1": 166, "symmetry": "A1", "kinetic_energy_and_motion": "Se 75%, Cu 25%; stretches Cu–Se"}, {"frequency_cm-1": 230, "symmetry": "A1", "kinetic_energy_and_motion": "Cu 51%, Se 30%, Cr 18%; stretches Cu–Se"}, {"frequency_cm-1": 241, "symmetry": "E", "kinetic_energy_and_motion": "Cr 67%, Se 32%"}, {"frequency_cm-1": 288, "symmetry": "A1", "kinetic_energy_and_motion": "Cr 62%, Se 37%"}], "optical_modes_by_where_symmetry_allows_them": {"Raman and infrared": "3A1 + 3E"}}, "ground_state": {"method": "r²SCAN", "program": "dft", "energy_above_hull_meV_per_atom": 37, "magnetic_order": "antiferromagnetic"}, "notes_on_the_results": {"notes": ["The lines' areas aren't calculated. The DFT code gives a magnet's only in a GGA, and in PBEsol without a U this one has no gap, or almost none.", "A separate calculation of its harmonic spectrum, by frozen waves, found no imaginary mode at its own wavevectors.", "The remaining notes are on the crystal's structure and ground state.", "Learned potentials relaxed some other structures of this formula and put them higher, and DFT didn't calculate them, so one may still be lower.", "Without a U, the gap in r²SCAN of a compound with moments on an open d shell can be several times too narrow."]}, "run_times": {"this_property": ["r²SCAN finite-difference Γ-point phonons with their ground state (8 atoms, 169 k-points, spin-polarised): 4.8 min on 16 vCPUs (AMD EPYC).", "PBEsol single point (8 atoms, 100 k-points, spin-polarised): 7 s on 4 vCPUs (AMD EPYC).", "Together these used 76 vCPU-minutes."]}}